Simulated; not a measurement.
{"formula": "La3CoCu2", "space_group": "Pnma", "property": "orbital make-up of the electronic states", "method": {"name": "r²SCAN, with Löwdin's projections of the states", "program": "our DFT code", "known_error": "In our tests on 61 crystals, our DFT code and VASP agreed within 0.05 eV on a centre and 1 point on a share nine times in ten, but another choice of orbitals often changes a share by 10 to 60% of itself, and typically moves a centre by 0.1 eV, or by 0.3 for an early metal's d and 0.7 for a metal's p."}, "notes": ["Our DFT code projects the states on free atoms' orbitals, made orthogonal by Löwdin's method, and our own script averages over energy, so counts and shares are approximate.", "A shell's centre is the mean energy of the middle 80% of its filled states, over all its element's atoms, and its marks are the means around their 10% and 90% points. Its count includes its share of the bonds, so a formally empty shell has one too.", "Energies are from the Fermi level, and states are counted down to −12 eV, or −17 for La 5d. A shell may have gaps between its marks, so its centre is a mean and needn't be a level. Weight in a distant band can pull a mark far out, and the centre too.", "Densities of states are of both spins, and are converged to about 5%, except beside narrow peaks and in dips. Those at the Fermi level are averaged over about 0.1 eV, so beside a steep edge they take in its tail.", "The rest of the states lies in shells that aren't named, such as most elements' outer s, or in no orbital, as between the atoms. Most metals' empty p shells aren't projected on, so their neighbours' counts and shares take in part of that weight.", "The d shell of La is wide enough to take in part of the neighbours' states, so its weight in the filled states and at the Fermi level can be too high.", "The f shell of La is empty in the free atom, so its count is mixed in from other states, and its weight in the filled states and at the Fermi level depends much on the projection.", "The remaining notes are on the crystal's structure and ground state.", "r²SCAN puts the magnetic metals Cr, Fe and Co too low in energy beside many of their compounds, so one that has been made can seem unstable, most of all where that element is among its competing phases.", "r²SCAN can give a metal moments that are too large, or that the real one lacks, and can choose the wrong order."], "caution": "The crystal's structure or ground state is in some doubt; see the notes after the results.", "values": {"filled_shells": {"La 5d": {"electrons_per_atom": 2.4, "centre_eV": -1.71, "lower_mark_eV": -3.9, "upper_mark_eV": -0.2}, "La 4f": {"electrons_per_atom": 0.2, "centre_eV": -1.5, "lower_mark_eV": -3.4, "upper_mark_eV": -0.2}, "Co 3d": {"electrons_per_atom": 7.9, "centre_eV": -1.56, "lower_mark_eV": -3.0, "upper_mark_eV": -0.6}, "Cu 3d": {"electrons_per_atom": 9.7, "centre_eV": -3.21, "lower_mark_eV": -3.6, "upper_mark_eV": -2.6}}, "states_at_the_fermi_level_per_eV_per_atom": 0.87, "mean_states_per_eV_per_atom_in_ranges_from_the_fermi_level": {"−1.5 to 0 eV": 1.08, "−0.3 to 0 eV": 0.91, "0 to 0.3 eV": 0.95, "0 to 1.5 eV": 1.15}, "shares_at_the_fermi_level_percent": {"La 5d": 60, "Co 3d": 13, "La 4f": 5, "Cu 3d": 3, "the rest": 18}, "states_at_the_fermi_level_per_eV_per_atom_of_its_element": {"La 5d": 1.04, "La 4f": 0.094, "Co 3d": 0.7, "Cu 3d": 0.085}}, "structure": {"cell": {"a": 11.449, "b": 4.377, "c": 11.676}, "sites": [["La", "4c", 0.0361, 0.25, 0.1219], ["La", "4c", 0.2339, 0.25, 0.7833], ["La", "4c", 0.3791, 0.25, 0.05], ["Co", "4c", 0.1159, 0.25, 0.3543], ["Cu", "4c", 0.2908, 0.25, 0.4836], ["Cu", "4c", 0.4842, 0.25, 0.8102]], "relaxed_in": "r²SCAN", "starting_structure": "a calculated one from the Alexandria database"}, "ground_state": {"method": "r²SCAN", "program": "our DFT code", "energy_above_hull_meV_per_atom": 84, "magnetic_order": "antiferromagnetic", "kind_of_order_is_decided_in_this_method": false}, "notes_on_the_results": {"notes": ["Within 1.5 eV of the Fermi level the density of states, per eV and atom and averaged over about 0.1 eV, is highest (1.48) at −1.20 eV. Within 1.5 eV of the Fermi level it is lowest (0.86) at +0.05 eV.", "The remaining notes are on the crystal's structure and ground state.", "The magnetic order is undecided, since the lowest states are too close to rank with confidence."]}, "run_times": {"this_property": ["Our DFT code, r²SCAN single point with density of states (24 atoms, 72 k-points, 540-point k-mesh for the density of states, spin-polarised): 26 min on 32 vCPUs (Intel Xeon).", "Our DFT code, r²SCAN single point with density of states (24 atoms, 72 k-points, 540-point k-mesh for the density of states, spin-polarised): 25 min on 16 vCPUs (Intel Xeon).", "Together these used 21 vCPU-hours."]}}